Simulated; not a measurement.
{"formula": "Ag2WO4", "space_group": "Fd-3m", "property": "relaxed structure and ground state", "method": {"name": "B3LYP", "program": "dft", "in_general": "The crystal is relaxed with density functional theory in a plane-wave PAW code, using B3LYP, a hybrid functional that was fitted to molecules, with a fifth of exact exchange, with spin. DFT starts from a learned potential's guess (PET-MAD or PET-OMat) where that lies near the starting structure, and from the starting structure too where the guess goes far. A few collinear magnetic orders are tried wherever a moment survives, and the relaxation keeps the starting symmetry unless such an order lowers it. All this is at 0 K, for perfectly ordered crystals, without zero-point energy, spin–orbit coupling, a Hubbard U or long-range dispersion forces. Here r²SCAN relaxes each crystal first and searches its magnetic orders. B3LYP then relaxes it again on a coarser k-mesh, and its energy is corrected to the usual mesh by the change that r²SCAN shows between the two. In HSE06, where we tested it, that leaves an error of about 2 meV per atom in an insulator, and up to 20 in a metal. Where both functionals give a crystal no moments and a gap of over 0.15 eV, and r²SCAN shows that the coarser mesh displaces its structure, that is corrected in the same way."}, "values": {"volume_Å3_per_atom": 15.56, "density_g_per_cm3": 7.07, "formation_energy_eV_per_atom": -1.453, "band_gap_eV": 3.67, "least_direct_gap_eV": 3.67, "magnetic_order": "none"}, "structure": {"origin_choice": 2, "cell": {"a": 9.552}, "sites": [["Ag", "16c", 0, 0, 0], ["W", "8b", 0.375, 0.375, 0.375], ["O", "32e", 0.2669, 0.2669, 0.2669]], "relaxed_in": "B3LYP", "starting_structure": "a calculated one from the Open Quantum Materials Database", "before_relaxation": {"space_group": "Fd-3m", "origin_choice": 2, "cell": {"a": 9.34}, "sites": [["Ag", "16c", 0, 0, 0], ["W", "8b", 0.375, 0.375, 0.375], ["O", "32e", 0.2635, 0.2635, 0.2635]]}}, "notes_on_the_results": {"notes": ["Relaxed Ag₂WO₄: space group Fd-3m, 14 atoms in the primitive cell, 15.56 Å³ per atom, 7.07 g/cm³", "Neighbours: Ag has 6 O at 2.56 Å [AgO₆ octahedron, angles 83 to 97°]. W has 4 O at 1.79 Å [WO₄ tetrahedron]. O has 1 W at 1.79 Å and 3 Ag at 2.56 Å. The shortest Ag–Ag distance is 3.38 Å and Ag–W 3.96 Å.", "Formation energy: −1.453 eV per atom, from fcc Ag (space group Fm-3m), bcc W (space group Im-3m) and O₂ molecules.", "Magnetism: no moments.", "r²SCAN had relaxed the crystal to 14.57 Å³ per atom.", "Band gap (B3LYP): 3.67 eV, direct, at Γ. On this structure r²SCAN's gap is 2.13 eV, and direct."]}, "run_times": {"this_calculation": ["The learned potential PET-MAD, first guess at the structure, which DFT may not use (14 atoms): 17 s on 4 vCPUs (AMD EPYC).", "r²SCAN single point, 4 runs (14 atoms): from 4 s (3×3×3 k-mesh) to 10 s (4×4×4 k-mesh, spin-polarised) on 4 vCPUs (AMD EPYC), summing to 28 s.", "r²SCAN relaxation (14 atoms, 4×4×4 k-mesh, 5 steps): 12 s on 4 vCPUs (AMD EPYC).", "B3LYP relaxation (14 atoms, 3×3×3 k-mesh, 6 steps): 54 s on 16 vCPUs (Intel Xeon).", "r²SCAN single point with band energies, 2 runs (14 atoms, 4×4×4 k-mesh): 7 s (bands at 2 k-points) and 11 s (bands at 20 k-points) on 4 vCPUs (AMD EPYC).", "B3LYP single point (14 atoms, 4×4×4 k-mesh): 15 s on 16 vCPUs (AMD EPYC).", "Together these used 23 vCPU-minutes."]}}